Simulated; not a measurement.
{"formula": "Y2Si", "space_group": "P-62m", "property": "orbital make-up of the electronic states", "method": {"name": "r²SCAN, with Löwdin's projections of the states", "program": "our DFT code", "known_error": "In our tests on 61 crystals, our DFT code and VASP agreed within 0.05 eV on a centre and 1 point on a share nine times in ten, but another choice of orbitals often changes a share by 10 to 60% of itself, and typically moves a centre by 0.1 eV, or by 0.3 for an early metal's d and 0.7 for a metal's p."}, "notes": ["Our DFT code projects the states on free atoms' orbitals, made orthogonal by Löwdin's method, and our own script averages over energy, so counts and shares are approximate.", "A shell's centre is the mean energy of the middle 80% of its filled states, over all its element's atoms, and its marks are the means around their 10% and 90% points. Its count includes its share of the bonds, so a formally empty shell has one too.", "Energies are from the Fermi level, and states are counted down to −17 eV. A shell may have gaps between its marks, so its centre is a mean and needn't be a level. Weight in a distant band can pull a mark far out, and the centre too.", "Densities of states are of both spins, and are converged to about 5%, except beside narrow peaks and in dips. Those at the Fermi level are averaged over about 0.1 eV, so beside a steep edge they take in its tail.", "The rest of the states lies in shells that aren't named, such as most elements' outer s, or in no orbital, as between the atoms. Most metals' empty p shells aren't projected on, so their neighbours' counts and shares take in part of that weight.", "The d shell of Y is wide enough to take in part of the neighbours' states, so its weight in the filled states and at the Fermi level can be too high.", "The remaining notes are on the crystal's structure and ground state.", "r²SCAN can give a metal moments that are too large, or that the real one lacks, and can choose the wrong order."], "values": {"filled_shells": {"Y 4d": {"electrons_per_atom": 2.1, "centre_eV": -1.75, "lower_mark_eV": -5.3, "upper_mark_eV": -0.4}, "Si 3p": {"electrons_per_atom": 3.2, "centre_eV": -2.16, "lower_mark_eV": -3.5, "upper_mark_eV": -1.2}}, "states_at_the_fermi_level_per_eV_per_atom": 0.35, "mean_states_per_eV_per_atom_in_ranges_from_the_fermi_level": {"−1.5 to 0 eV": 0.58, "−0.3 to 0 eV": 0.38, "0 to 0.3 eV": 0.55, "0 to 1.5 eV": 0.79}, "shares_at_the_fermi_level_percent": {"Y 4d": 79, "Si 3p": 13, "the rest": 8}, "states_at_the_fermi_level_per_eV_per_atom_of_its_element": {"Y 4d": 0.42, "Si 3p": 0.14}}, "structure": {"cell": {"a": 7.886, "c": 4.249}, "sites": [["Y", "3f", 0.4094, 0, 0], ["Y", "3g", 0.7454, 0, 0.5], ["Si", "1a", 0, 0, 0], ["Si", "2d", "1/3", "2/3", 0.5]], "relaxed_in": "r²SCAN", "starting_structure": "a calculated one from the Open Quantum Materials Database"}, "ground_state": {"method": "r²SCAN", "program": "our DFT code", "energy_above_hull_meV_per_atom": 35, "magnetic_order": "ferromagnetic"}, "notes_on_the_results": {"notes": ["Within 1.5 eV of the Fermi level the density of states, per eV and atom and averaged over about 0.1 eV, is highest (1.05) at +1.10 eV. Within 1.5 eV of the Fermi level it is lowest (0.35) at the Fermi level."]}, "run_times": {"this_property": ["Our DFT code, r²SCAN single point with density of states (9 atoms, 225 k-points, 1,600-point k-mesh for the density of states, spin-polarised): 47 s on 16 vCPUs (AMD EPYC)."]}}